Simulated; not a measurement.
{"formula": "LaGaSe2", "space_group": "Pmc2_1", "property": "band gap", "method": {"name": "HSE06, without phonons or spin–orbit coupling, but for the values that name the coupling", "program": "dft", "known_error": "In our tests on 27 semiconductors to which it gave under 1 eV, HSE06 missed the measured gap by 0.2 eV on average."}, "notes": ["HSE06's band edges were sought on its k-mesh, at points where the ground state's bands lie at or near their edges, and where its own levels pointed to a narrower gap. So a place that symmetry doesn't fix is usually taken from those bands, and is only rough.", "Coordinates of k are in the reciprocal axes of the conventional cell."], "caution": "The crystal's structure or ground state is in some doubt; see the notes after the results.", "values": {"band_gap_eV": 0.97, "gap_type": "indirect", "valence_top_at": "zone-boundary point k = (0.5, 0.5, 0)", "conduction_bottom_at": "near k = (0, 0.19, 0)", "least_direct_gap_eV": 1.61, "least_direct_gap_at": "near k = (0, 0.19, 0)", "band_gap_with_spin_orbit_eV": 0.96}, "structure": {"cell": {"a": 4.231, "b": 5.85, "c": 7.971}, "sites": [["La", "2a", 0, 0.1296, 0], ["Ga", "2b", 0.5, 0.4617, 0.1688], ["Se", "2a", 0, 0.374, 0.3599], ["Se", "2b", 0.5, 0.1204, 0.7198]], "relaxed_in": "r²SCAN+rVV10", "starting_structure": "a calculated one from the Alexandria database"}, "ground_state": {"method": "r²SCAN+rVV10", "program": "dft", "energy_above_hull_meV_per_atom": 37, "band_gap_eV": 0.81, "magnetic_order": "none"}, "notes_on_the_results": {"notes": ["The gap with spin–orbit coupling is HSE06's, less the 0.01 eV that the coupling takes from the gap in r²SCAN on this structure.", "The remaining notes are on the crystal's structure and ground state.", "Another structure of this formula, one from Alexandria in space group Pm, lies 9 meV per atom below the crystal."]}, "run_times": {"this_property": ["HSE06 single point with band energies (8 atoms, 108 k-points, bands at 6 k-points): 37 s on 16 vCPUs (Intel Xeon).", "r²SCAN single point, 2 runs (8 atoms): 5 s (48 k-points) and 15 s (200 k-points) on 4 vCPUs (AMD EPYC).", "r²SCAN single point with band energies (8 atoms, 120 k-points, bands at 140 k-points): 15 s on 16 vCPUs (Intel Xeon).", "r²SCAN single point with band energies, 2 runs (8 atoms, 120 k-points): 12 s (bands at 35 k-points) and 14 s (bands at 30 k-points) on 4 vCPUs (AMD EPYC).", "r²SCAN+SOC single point with band energies (8 atoms, 80 k-points, with a search for the band edges over many further k-points): 29 s on 16 vCPUs (AMD EPYC).", "Together these used 25 vCPU-minutes.", "Of these, the runs added for a study of the band edges with spin–orbit coupling (methods run: r²SCAN, r²SCAN+SOC) used 15 vCPU-minutes.", "A calculation may also rest on runs that weren't added for it."]}}